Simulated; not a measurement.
{"material": "AlSb/Hg₀.₀₆₂₅Mg₀.₉₃₇₅Se₀.₈₁₂₅Te₀.₁₈₇₅ on InAs(110)", "family": "junctions between semiconductors of different families", "design": {"substrate": "InAs", "face": "110", "first": "AlSb", "second": "Hg0.0625Mg0.9375Se0.8125Te0.1875"}, "junction": "AlSb/Hg₀.₀₆₂₅Mg₀.₉₃₇₅Se₀.₈₁₂₅Te₀.₁₈₇₅ on InAs(110)", "substrate": "InAs", "face": "110", "method": "VASP. Each layer is strained to the substrate's lattice and relaxed in r²SCAN+rVV10. Its band edges are HSE06's, plus the shift that spin–orbit coupling gives the valence edge in r²SCAN. A superlattice of the two, relaxed in r²SCAN, lines them up. An alloy's conduction edge is the centre of its lowest unfolded valley. Its valence edge comes from the centre of its cell's three top levels, split again by the standard three-band formula, with its parents' calculated splitting under this strain and the cell's own strength of spin–orbit coupling.", "check_against_measurements": {"summary": "Against 14 measured junctions between families, the barrier for holes missed by 0.38 eV on average and by up to 0.75. Ten have germanium or its tin alloy as one side, six of them from one laboratory, and all ten steps came out too large in size. Only two join a III–V to a II–VI, and both came out about 0.2 eV too small. The other two, with silicon and copper chloride, came out 0.6 eV too small, and silicon-rich layers were left out of these rules after that was seen. Ten were measured on (001), where the offset depends on the interface's make-up, and all were calculated on (110). Barriers for electrons missed by 0.34 on average, their changes were no better than predicting none, and the gaps weren't scored.", "properties": {"barrier for holes": {"bar": "missed, with values 0.38 eV off on average against a bar of 0.34, though its error in a change is 0.17 where predicting no change has 0.49", "least_change_taken_as_resolved": "0.65 eV"}}, "failed": {"barrier for electrons": "an error in a change of 0.34 eV, against a bar of 0.17 and 0.33 for predicting no change"}}, "limits": "The atoms are at rest and the interfaces abrupt. Each layer is taken as coherent and uniform, whether or not it could be grown so. This method's gaps are mostly too small, by up to about 0.3 eV in cubic III–V compounds, 0.5 in cubic II–VI ones and 0.9 in ZnO, so it can close a narrow gap that is really open. Real interfaces between families mix and dope each other, which is left out. Against the centre of the top levels in cells of 256 atoms, in r²SCAN without spin–orbit coupling, an alloy's valence edge was mostly within 0.04 eV, but up to 0.12 too low in alloys of very unlike anions, whose highest, partly localised level lay up to 0.18 above it. The small cell also mixes the valleys, so the conduction edge can lie 0.3 eV above the cell's lowest level, and is then uncertain by about 0.1.", "definition": "A barrier is the step in energy that a carrier meets in passing from the first layer into the second, as the mean of the superlattice's two interfaces. For electrons it is the second layer's conduction edge less the first's, and for holes the first layer's valence edge less the second's.", "barriers_eV": {"HSE06": {"electrons": -0.468, "holes": 1.709}, "HSE06 with spin–orbit coupling": {"electrons": -0.468, "holes": 1.762}}, "alignment_as_calculated": "of type II, with electrons in the second layer and holes in the first, whose edges lie 0.89 eV apart, though its smaller barrier is near enough to zero for the method's error to change the type", "first_layer": {"material": "AlSb", "cell": "four atoms", "unstrained_a_by_Vegards_law_A": 6.165, "mean_strain_in_plane_percent": -1.28, "strain_along_growth_axis_percent": 0.83, "mean_tensile_stress_in_plane_GPa": -1.6, "mean_bond_lengths_A": {"Al–Sb": 2.654}, "band_gap_eV": {"HSE06": 1.551, "HSE06 with spin–orbit coupling": 1.362}, "HSE06_valleys_above_conduction_edge_eV": {"X": [0.13, 0.13, 0.0], "Δ": [0.12, 0.12, 0.01], "L": [0.44, 0.44, 0.24, 0.24], "Γ": [0.73]}, "r2SCAN_splitting_of_top_two_valence_bands_eV": 0.107, "structure_before_relaxing": {"cell_A": [[4.303, 0.0, 0.0], [0.0, 6.086, 0.0], [0.0, 0.0, 4.393]], "symbols": ["Al", "Sb", "Al", "Sb"], "positions_A": [[0.0, 0.0, 1.098], [0.0, 1.522, 3.295], [2.152, 3.043, 3.295], [2.152, 4.564, 1.098]]}, "structure_after_relaxing": {"cell_A": [[4.303, 0.0, 0.0], [0.0, 6.086, 0.0], [0.0, 0.0, 4.396]], "symbols": ["Al", "Sb", "Al", "Sb"], "positions_A": [[-0.0, 0.01, 1.099], [0.0, 1.511, 3.297], [2.152, 3.053, 3.297], [2.152, 4.554, 1.099]]}}, "second_layer": {"material": "Hg0.0625Mg0.9375Se0.8125Te0.1875", "cell": "one special quasirandom structure of 32 atoms", "unstrained_a_by_Vegards_law_A": 6.044, "mean_strain_in_plane_percent": 0.69, "strain_along_growth_axis_percent": -0.67, "mean_tensile_stress_in_plane_GPa": 0.6, "mean_bond_lengths_A": {"Hg–Se": 2.697, "Hg–Te": 2.776, "Mg–Se": 2.59, "Mg–Te": 2.753}, "band_gap_eV": {"HSE06": 2.792, "HSE06 with spin–orbit coupling": 2.656}, "HSE06_valleys_above_conduction_edge_eV": {"Γ": [0.0], "X": [0.96, 0.95, 0.96], "Δ": [1.12, 1.12, 1.11], "L": [1.55, 1.54, 1.58, 1.57]}, "splitting_of_top_two_valence_bands_from_its_parents_under_this_strain_eV": 0.049, "small_cells_own_highest_level_above_the_valence_edge_eV": 0.052, "structure_before_relaxing": {"cell_A": [[8.607, 0.0, 0.0], [0.0, 12.172, 0.0], [0.0, 0.0, 8.512]], "symbols": ["Hg", "Se", "Mg", "Se", "Mg", "Se", "Mg", "Se", "Mg", "Se", "Mg", "Te", "Mg", "Se", "Mg", "Se", "Mg", "Se", "Mg", "Se", "Mg", "Te", "Mg", "Se", "Mg", "Se", "Mg", "Se", "Mg", "Te", "Mg", "Se"], "positions_A": [[0.0, 0.0, 1.064], [0.0, 1.522, 3.192], [2.152, 3.043, 3.192], [2.152, 4.564, 1.064], [0.0, 0.0, 5.32], [0.0, 1.522, 7.448], [2.152, 3.043, 7.448], [2.152, 4.564, 5.32], [0.0, 6.086, 1.064], [0.0, 7.608, 3.192], [2.152, 9.129, 3.192], [2.152, 10.65, 1.064], [0.0, 6.086, 5.32], [0.0, 7.608, 7.448], [2.152, 9.129, 7.448], [2.152, 10.65, 5.32], [4.303, 0.0, 1.064], [4.303, 1.522, 3.192], [6.455, 3.043, 3.192], [6.455, 4.564, 1.064], [4.303, 0.0, 5.32], [4.303, 1.522, 7.448], [6.455, 3.043, 7.448], [6.455, 4.564, 5.32], [4.303, 6.086, 1.064], [4.303, 7.608, 3.192], [6.455, 9.129, 3.192], [6.455, 10.65, 1.064], [4.303, 6.086, 5.32], [4.303, 7.608, 7.448], [6.455, 9.129, 7.448], [6.455, 10.65, 5.32]]}, "structure_after_relaxing": {"cell_A": [[8.607, 0.0, 0.0], [0.0, 12.172, 0.0], [0.0, 0.0, 8.49]], "symbols": ["Hg", "Se", "Mg", "Se", "Mg", "Se", "Mg", "Se", "Mg", "Se", "Mg", "Te", "Mg", "Se", "Mg", "Se", "Mg", "Se", "Mg", "Se", "Mg", "Te", "Mg", "Se", "Mg", "Se", "Mg", "Se", "Mg", "Te", "Mg", "Se"], "positions_A": [[-0.031, 0.095, 1.065], [-0.029, 1.618, 3.273], [2.127, 3.023, 3.178], [2.114, 4.571, 1.094], [-0.003, 0.009, 5.282], [-0.016, 1.617, 7.33], [2.064, 3.141, 7.415], [2.113, 4.582, 5.259], [0.002, 6.097, 1.078], [-0.018, 7.578, 3.2], [2.144, 8.975, 3.309], [2.183, 10.592, 1.083], [-0.019, 6.077, 5.289], [-0.042, 7.571, 7.412], [2.026, 9.093, 7.278], [2.113, 10.664, 5.253], [4.424, 0.013, 1.188], [4.308, 1.572, 3.223], [6.449, 3.059, 3.199], [6.495, 4.581, 1.103], [4.306, -0.104, 5.205], [4.322, 1.556, 7.41], [6.545, 3.18, 7.419], [6.482, 4.589, 5.267], [4.303, 5.975, 1.179], [4.335, 7.581, 3.204], [6.482, 9.091, 3.216], [6.438, 10.599, 1.11], [4.305, 5.965, 5.202], [4.318, 7.575, 7.421], [6.547, 9.213, 7.423], [6.495, 10.66, 5.276]]}}, "superlattice_before_relaxing": {"cell_A": [[8.607, 0.0, 0.0], [0.0, 12.172, 0.0], [0.0, 0.0, 34.563]], "symbols": ["Al", "Sb", "Al", "Sb", "Al", "Sb", "Al", "Sb", "Al", "Sb", "Al", "Sb", "Al", "Sb", "Al", "Sb", "Al", "Sb", "Al", "Sb", "Al", "Sb", "Al", "Sb", "Al", "Sb", "Al", "Sb", "Al", "Sb", "Al", "Sb", "Al", "Sb", "Al", "Sb", "Al", "Sb", "Al", "Sb", "Al", "Sb", "Al", "Sb", "Al", "Sb", "Al", "Sb", "Al", "Sb", "Al", "Sb", "Al", "Sb", "Al", "Sb", "Al", "Sb", "Al", "Sb", "Al", "Sb", "Al", "Sb", "Hg", "Se", "Mg", "Se", "Mg", "Se", "Mg", "Se", "Mg", "Se", "Mg", "Te", "Mg", "Se", "Mg", "Se", "Mg", "Se", "Mg", "Se", "Mg", "Te", "Mg", "Se", "Mg", "Se", "Mg", "Se", "Mg", "Te", "Mg", "Se", "Hg", "Se", "Mg", "Se", "Mg", "Se", "Mg", "Se", "Mg", "Se", "Mg", "Te", "Mg", "Se", "Mg", "Se", "Mg", "Se", "Mg", "Se", "Mg", "Te", "Mg", "Se", "Mg", "Se", "Mg", "Se", "Mg", "Te", "Mg", "Se"], "positions_A": [[8.607, 0.01, 1.099], [8.607, 1.511, 3.297], [2.152, 3.053, 3.297], [2.152, 4.554, 1.099], [8.607, 0.01, 5.495], [8.607, 1.511, 7.692], [2.152, 3.053, 7.692], [2.152, 4.554, 5.495], [8.607, 0.01, 9.89], [8.607, 1.511, 12.088], [2.152, 3.053, 12.088], [2.152, 4.554, 9.89], [8.607, 0.01, 14.286], [8.607, 1.511, 16.484], [2.152, 3.053, 16.484], [2.152, 4.554, 14.286], [8.607, 6.096, 1.099], [8.607, 7.597, 3.297], [2.152, 9.139, 3.297], [2.152, 10.64, 1.099], [8.607, 6.096, 5.495], [8.607, 7.597, 7.692], [2.152, 9.139, 7.692], [2.152, 10.64, 5.495], [8.607, 6.096, 9.89], [8.607, 7.597, 12.088], [2.152, 9.139, 12.088], [2.152, 10.64, 9.89], [8.607, 6.096, 14.286], [8.607, 7.597, 16.484], [2.152, 9.139, 16.484], [2.152, 10.64, 14.286], [4.303, 0.01, 1.099], [4.303, 1.511, 3.297], [6.455, 3.053, 3.297], [6.455, 4.554, 1.099], [4.303, 0.01, 5.495], [4.303, 1.511, 7.692], [6.455, 3.053, 7.692], [6.455, 4.554, 5.495], [4.303, 0.01, 9.89], [4.303, 1.511, 12.088], [6.455, 3.053, 12.088], [6.455, 4.554, 9.89], [4.303, 0.01, 14.286], [4.303, 1.511, 16.484], [6.455, 3.053, 16.484], [6.455, 4.554, 14.286], [4.303, 6.096, 1.099], [4.303, 7.597, 3.297], [6.455, 9.139, 3.297], [6.455, 10.64, 1.099], [4.303, 6.096, 5.495], [4.303, 7.597, 7.692], [6.455, 9.139, 7.692], [6.455, 10.64, 5.495], [4.303, 6.096, 9.89], [4.303, 7.597, 12.088], [6.455, 9.139, 12.088], [6.455, 10.64, 9.89], [4.303, 6.096, 14.286], [4.303, 7.597, 16.484], [6.455, 9.139, 16.484], [6.455, 10.64, 14.286], [8.576, 0.095, 18.648], [8.578, 1.618, 20.855], [2.127, 3.023, 20.76], [2.114, 4.571, 18.676], [8.604, 0.009, 22.865], [8.591, 1.617, 24.913], [2.064, 3.141, 24.998], [2.113, 4.582, 22.841], [0.002, 6.097, 18.66], [8.589, 7.578, 20.783], [2.144, 8.975, 20.892], [2.183, 10.592, 18.666], [8.588, 6.077, 22.872], [8.565, 7.571, 24.994], [2.026, 9.093, 24.86], [2.113, 10.664, 22.836], [4.424, 0.013, 18.77], [4.308, 1.572, 20.806], [6.449, 3.059, 20.781], [6.495, 4.581, 18.686], [4.306, 12.068, 22.788], [4.322, 1.556, 24.993], [6.545, 3.18, 25.001], [6.482, 4.589, 22.85], [4.303, 5.975, 18.762], [4.335, 7.581, 20.787], [6.482, 9.091, 20.799], [6.438, 10.599, 18.693], [4.305, 5.965, 22.784], [4.318, 7.575, 25.004], [6.547, 9.213, 25.005], [6.495, 10.66, 22.858], [8.576, 0.095, 27.138], [8.578, 1.618, 29.346], [2.127, 3.023, 29.25], [2.114, 4.571, 27.167], [8.604, 0.009, 31.355], [8.591, 1.617, 33.403], [2.064, 3.141, 33.488], [2.113, 4.582, 31.331], [0.002, 6.097, 27.151], [8.589, 7.578, 29.273], [2.144, 8.975, 29.382], [2.183, 10.592, 27.156], [8.588, 6.077, 31.362], [8.565, 7.571, 33.485], [2.026, 9.093, 33.35], [2.113, 10.664, 31.326], [4.424, 0.013, 27.26], [4.308, 1.572, 29.296], [6.449, 3.059, 29.272], [6.495, 4.581, 27.176], [4.306, 12.068, 31.278], [4.322, 1.556, 33.483], [6.545, 3.18, 33.491], [6.482, 4.589, 31.34], [4.303, 5.975, 27.252], [4.335, 7.581, 29.277], [6.482, 9.091, 29.289], [6.438, 10.599, 27.183], [4.305, 5.965, 31.275], [4.318, 7.575, 33.494], [6.547, 9.213, 33.496], [6.495, 10.66, 31.349]]}, "superlattice_after_relaxing": {"cell_A": [[8.607, 0.0, 0.0], [0.0, 12.172, 0.0], [0.0, 0.0, 34.563]], "symbols": ["Al", "Sb", "Al", "Sb", "Al", "Sb", "Al", "Sb", "Al", "Sb", "Al", "Sb", "Al", "Sb", "Al", "Sb", "Al", "Sb", "Al", "Sb", "Al", "Sb", "Al", "Sb", "Al", "Sb", "Al", "Sb", "Al", "Sb", "Al", "Sb", "Al", "Sb", "Al", "Sb", "Al", "Sb", "Al", "Sb", "Al", "Sb", "Al", "Sb", "Al", "Sb", "Al", "Sb", "Al", "Sb", "Al", "Sb", "Al", "Sb", "Al", "Sb", "Al", "Sb", "Al", "Sb", "Al", "Sb", "Al", "Sb", "Hg", "Se", "Mg", "Se", "Mg", "Se", "Mg", "Se", "Mg", "Se", "Mg", "Te", "Mg", "Se", "Mg", "Se", "Mg", "Se", "Mg", "Se", "Mg", "Te", "Mg", "Se", "Mg", "Se", "Mg", "Se", "Mg", "Te", "Mg", "Se", "Hg", "Se", "Mg", "Se", "Mg", "Se", "Mg", "Se", "Mg", "Se", "Mg", "Te", "Mg", "Se", "Mg", "Se", "Mg", "Se", "Mg", "Se", "Mg", "Te", "Mg", "Se", "Mg", "Se", "Mg", "Se", "Mg", "Te", "Mg", "Se"], "positions_A": [[8.601, 0.158, 1.109], [8.602, 1.695, 3.281], [2.137, 3.248, 3.31], [2.116, 4.672, 1.078], [8.602, 0.181, 5.477], [8.603, 1.694, 7.674], [2.148, 3.237, 7.723], [2.153, 4.732, 5.52], [8.603, 0.191, 9.867], [8.606, 1.681, 12.069], [2.149, 3.23, 12.14], [2.146, 4.732, 9.932], [8.598, 0.17, 14.251], [8.584, 1.787, 16.362], [2.197, 3.218, 16.534], [2.152, 4.748, 14.342], [8.601, 6.24, 1.101], [8.603, 7.776, 3.279], [2.138, 9.328, 3.322], [2.118, 10.769, 1.108], [8.603, 6.266, 5.48], [8.602, 7.772, 7.684], [2.148, 9.314, 7.712], [2.154, 10.819, 5.521], [8.603, 6.281, 9.892], [8.605, 7.784, 12.091], [2.145, 9.335, 12.109], [2.146, 10.822, 9.903], [8.597, 6.292, 14.292], [8.586, 7.681, 16.536], [2.151, 9.164, 16.416], [2.158, 10.818, 14.327], [4.304, 0.06, 1.193], [4.301, 1.703, 3.288], [6.462, 3.248, 3.313], [6.48, 4.671, 1.083], [4.301, 0.2, 5.493], [4.301, 1.695, 7.699], [6.452, 3.238, 7.717], [6.446, 4.733, 5.518], [4.3, 0.187, 9.889], [4.297, 1.681, 12.091], [6.451, 3.218, 12.119], [6.454, 4.732, 9.923], [4.305, 0.213, 14.304], [4.31, 1.647, 16.533], [6.392, 3.249, 16.504], [6.447, 4.746, 14.303], [4.299, 6.143, 1.192], [4.3, 7.784, 3.289], [6.462, 9.33, 3.312], [6.483, 10.758, 1.083], [4.301, 6.284, 5.491], [4.301, 7.774, 7.696], [6.452, 9.319, 7.724], [6.446, 10.817, 5.521], [4.3, 6.275, 9.891], [4.297, 7.793, 12.074], [6.454, 9.329, 12.144], [6.454, 10.818, 9.929], [4.306, 6.298, 14.262], [4.319, 7.675, 16.508], [6.449, 9.238, 16.549], [6.442, 10.809, 14.378], [8.57, 0.101, 18.455], [8.602, 1.431, 20.876], [2.15, 2.812, 20.776], [2.156, 4.424, 18.689], [8.597, -0.164, 22.869], [8.59, 1.432, 24.93], [2.049, 2.975, 24.979], [2.118, 4.408, 22.823], [0.002, 5.924, 18.698], [8.585, 7.396, 20.821], [2.14, 8.797, 20.865], [2.186, 10.512, 18.694], [8.592, 5.892, 22.893], [8.575, 7.39, 25.008], [2.032, 8.916, 24.856], [2.106, 10.48, 22.823], [4.456, -0.066, 18.705], [4.328, 1.39, 20.818], [6.473, 2.837, 20.776], [6.448, 4.433, 18.673], [4.309, 11.877, 22.781], [4.311, 1.387, 24.977], [6.549, 2.993, 24.978], [6.49, 4.404, 22.822], [4.299, 5.944, 18.675], [4.325, 7.405, 20.797], [6.47, 8.892, 20.756], [6.447, 10.465, 18.677], [4.315, 5.774, 22.779], [4.324, 7.396, 24.994], [6.561, 9.027, 24.966], [6.495, 10.471, 22.818], [8.605, -0.089, 27.16], [8.594, 1.446, 29.376], [2.145, 2.848, 29.214], [2.11, 4.398, 27.143], [8.598, -0.189, 31.363], [8.607, 1.364, 33.492], [2.028, 2.991, 33.427], [2.111, 4.407, 31.276], [-0.0, 5.92, 27.161], [8.579, 7.392, 29.289], [2.14, 8.777, 29.383], [2.217, 10.41, 27.162], [8.597, 5.89, 31.38], [8.602, 7.467, 33.488], [2.026, 9.094, 33.477], [2.105, 10.483, 31.31], [4.46, -0.146, 27.245], [4.322, 1.4, 29.292], [6.465, 2.876, 29.236], [6.493, 4.402, 27.15], [4.298, 11.869, 31.25], [4.296, 1.397, 33.45], [6.571, 2.977, 33.444], [6.492, 4.403, 31.307], [4.3, 5.798, 27.241], [4.327, 7.376, 29.292], [6.465, 8.888, 29.218], [6.451, 10.418, 27.137], [4.308, 5.768, 31.304], [4.297, 7.505, 33.465], [6.568, 9.092, 33.421], [6.487, 10.484, 31.248]]}, "run_times": ["r²SCAN+rVV10 relaxation of a strained layer in VASP, 2 runs (4 to 32 atoms): 101 to 2,656 s each on 16 vCPUs (AMD EPYC).", "r²SCAN and HSE06 levels of a strained layer in VASP, 2 runs (4 to 32 atoms): 68 to 1,236 s each on 16 vCPUs (AMD EPYC).", "r²SCAN levels of a strained layer, without and with spin–orbit coupling, in VASP, 2 runs (4 to 32 atoms): 26 to 630 s each on 16 vCPUs (AMD EPYC).", "r²SCAN relaxation of the superlattice in VASP (128 atoms): 2,131 s on 60 vCPUs (Intel Xeon)."]}